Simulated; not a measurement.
{"material": "amorphous Al₂O₃", "defect": "Sr in place of Al", "method": "These results are calculated by density functional theory, in the hybrid HSE06 unless a key names another functional. The film is modelled by 6 periodic cells, with no surface, which were chosen from 8 for a low energy and a wide gap. First the learned potential PET-MAD-S 1.6 quenched them from the melt at about 60 K/ps, with springs to keep hot anions from pairing. r²SCAN then aged each by keeping whichever of over 100 local disturbances lowered it, and r²SCAN+rVV10 relaxed it to zero stress. Plain r²SCAN then relaxed its atoms once more. Each site is a random Al atom of a cell. The film only relaxes about the defect, and isn't melted or annealed with it, so an impurity that was there during growth may be bonded otherwise. Our plane-wave PAW DFT code relaxed each charge at fixed volume and spin, first in r²SCAN (500 eV) from distorted starts and from the neighbouring charges' structures, and then in HSE06 (450 eV) from the best of those, at the k-point (¼, ¼, ¼), with Γ too for the band edges. Spin–orbit coupling and zero-point motion are left out. Charged cells have Kumagai and Oba's correction, and vertical levels that of Gake et al., both in our own code, with the film's dielectric constants from perturbation theory in r²SCAN, at Γ in one to three of its cells.", "known_error": "In our tests, mostly on vacancies, H and main-group guests in oxides and nitrides, a site's thermodynamic level in HSE06 moved by 0.05 eV in VASP at the same structures (root mean square), by 0.2 in a cell four times as large, and by 0.2 with 60% more starts, which moved a mean of six sites by 0.1. Most hardly moved, and a few by 1 eV or more. Those starts moved HSE06's vertical levels by 0.4 eV, and formation energies in both HSE06 and r²SCAN by 0.2, apart from two sites in Si₃N₄. Where we compared them, HSE06's gaps of such cells lay from about 1.5 eV under measured ones (SiO₂ and AlN) to about 1 over (Nb₂O₅), so whether a level near an edge is in a real film's gap isn't settled.", "check_against_measurements": "In HSE06, eleven vertical levels in amorphous oxides were 0.9 eV from measured absorption, photoemission and detrapping energies (root mean square), which misses our bar of 0.6, though an absorption also has the attraction that these leave out. The error in a change was 1.2 eV, against 2.1 for predicting none. HSE06's thermodynamic levels in two silicate glasses failed against redox potentials in melts: under 80% of pairs were in order, and changes were worse than predicting none. A melt compensates each charge and these cells don't, and the errors follow the defect's charge, by about 1 eV for each unit.", "definitions": "A level is the Fermi level at which two relaxed charges are equal in energy, whatever barrier lies between them. A vertical level keeps the atoms of its first charge, and has no attraction between electron and hole. Each method's edges are its own highest filled and lowest empty levels of the same cell with nothing added. They can be tail states, and they and the film's own traps can lie on the miscoordinated atoms that a fast quench leaves. U is the level at which a charge gains an electron less that at which it loses one. It is given only at sites where every carrier is on or beside the defect, and the spin on the Sr changes in both steps with no bond between anions made or broken, so its mean needn't be the difference of the mean levels. A carrier counts as spread if under about half of it lies in a sphere of 15 atoms' volume. So small a cell can't hold a shallow, hydrogen-like state. A state with no unpaired electron is spin-restricted. Each method has its own state of each charge, which is the lowest that it found, except that one with a spread carrier has to be 0.7 eV lower to count, and one with a carrier trapped elsewhere 0.5 eV. Charges that weren't tried can be lower, as the film itself can trap further carriers. A bond is any contact within 0.45 Å of the covalent radii's sum that no third atom bridges at over 80°. Formation energies have the Fermi level at the method's own valence edge, and exchange atoms with fcc Sr and fcc Al. They leave out what the glass itself gained, where undoing the defect shows a gain. If the Sr held all the change, its formal valence would be the charge plus 3. An atom's spin or share is that in its Voronoi cell.", "charges_tried": ["0", "−1"], "site": "1 of 6", "place_angstrom": [6.05, 3.78, 9.64], "bonds_of_the_Al_that_was_there_in_r2scan": "O at 1.81, O at 1.81, O at 1.84, O at 1.88, O at 1.91 Å", "the_host_cells_atoms_by_number_of_bonds_in_r2scan": {"Al": {"4": 16, "5": 25, "6": 3}, "O": {"3": 57, "4": 9}}, "structure_before_relaxing_made_from_the_r2scan_host": {"lattice_angstrom": [[10.449, 0.259, -0.019], [0.262, 10.756, 0.165], [-0.018, 0.166, 10.526]], "positions_angstrom": {"Al1": [6.58, 10.98, 6.12], "Al2": [1.52, 3.31, 2.31], "Al3": [10.37, 10.93, 10.51], "Al4": [8.77, 9.14, 6.63], "Al5": [0.96, 8.06, 4.69], "Al6": [7.98, 6.15, 5.68], "Al7": [7.41, 5.79, 0.95], "Al8": [1.61, 1.05, 4.25], "Al9": [8.69, 9.91, 3.99], "Al10": [6.87, 8.11, 9.58], "Al11": [3.22, 6.97, 6.41], "Al12": [0.59, 3.12, 9.96], "Al13": [7.49, 10.69, 8.89], "Al14": [1.97, 8.17, 0.34], "Al15": [7.81, 3.78, 6.49], "Al16": [9.69, 1.61, 2.25], "Al17": [3.84, 7.44, 8.91], "Al18": [6.01, 8.2, 6.85], "Al19": [8.77, 5.45, 8.91], "Al20": [4.64, 2.1, 4.0], "Al21": [2.36, 0.94, 8.54], "Al22": [9.95, 7.95, 9.27], "Al23": [9.3, 7.01, 3.03], "Al24": [0.28, 5.63, 0.72], "Al25": [6.92, 1.86, 1.5], "Al26": [3.53, 3.02, 10.41], "Al27": [8.29, 2.46, 8.82], "Al28": [2.07, 0.73, 1.0], "Al29": [0.48, 2.52, 6.94], "Al30": [1.43, 8.69, 7.69], "Al31": [2.34, 6.33, 3.1], "Al32": [4.79, 7.46, 1.51], "Al33": [3.37, 9.71, 3.6], "Al34": [5.03, 2.28, 7.23], "Al35": [3.55, 10.23, 6.75], "Al36": [7.92, 4.07, 3.42], "Al37": [2.69, 4.0, 5.0], "Al38": [4.94, 5.2, 5.42], "Al39": [5.03, 4.35, 2.28], "Al40": [3.0, 4.25, 7.91], "Al41": [9.11, 1.53, 5.36], "Al42": [5.94, 10.16, 3.1], "Al43": [8.3, 9.64, 1.15], "O44": [1.94, 4.58, 3.37], "O45": [7.37, 9.26, 7.85], "O46": [2.87, 2.28, 4.47], "O47": [5.61, 1.81, 5.51], "O48": [8.24, 3.07, 4.85], "O49": [7.26, 5.09, 9.97], "O50": [0.45, 1.38, 5.6], "O51": [5.01, 6.96, 5.99], "O52": [10.07, 8.86, 7.75], "O53": [2.48, 8.13, 3.67], "O54": [6.75, 4.95, 2.36], "O55": [8.8, 0.74, 9.12], "O56": [8.7, 5.3, 7.07], "O57": [3.09, 5.77, 5.11], "O58": [8.58, 5.74, 4.06], "O59": [0.42, 1.44, 0.49], "O60": [3.13, 1.2, 10.1], "O61": [4.38, 0.35, 3.52], "O62": [6.9, 3.4, 7.97], "O63": [2.2, 10.81, 2.81], "O64": [1.96, 10.34, 7.85], "O65": [0.55, 2.14, 3.14], "O66": [9.4, 3.76, 9.33], "O67": [7.03, 10.84, 1.94], "O68": [7.63, 7.79, 6.01], "O69": [8.44, 10.92, 6.26], "O70": [6.68, 4.94, 5.61], "O71": [0.93, 1.95, 8.52], "O72": [2.21, 3.86, 9.5], "O73": [0.57, 3.97, 1.0], "O74": [9.1, 6.2, 1.45], "O75": [1.55, 7.63, 6.25], "O76": [3.39, 8.48, 7.52], "O77": [3.28, 6.01, 8.01], "O78": [5.64, 2.51, 2.51], "O79": [9.16, 0.23, 1.28], "O80": [1.66, 3.81, 6.61], "O81": [7.11, 9.7, 10.31], "O82": [8.29, 7.22, 9.16], "O83": [4.59, 4.06, 4.02], "O84": [6.38, 7.2, 0.72], "O85": [4.09, 6.06, 2.31], "O86": [1.51, 6.75, 1.33], "O87": [4.86, 3.98, 0.5], "O88": [5.26, 9.76, 6.36], "O89": [4.51, 3.19, 8.81], "O90": [9.11, 2.58, 7.05], "O91": [0.46, 6.75, 3.66], "O92": [5.56, 7.6, 8.55], "O93": [9.7, 9.16, 10.57], "O94": [8.35, 2.8, 2.16], "O95": [4.81, 8.87, 2.59], "O96": [3.57, 1.15, 7.28], "O97": [8.56, 8.64, 2.68], "O98": [4.19, 3.9, 6.51], "O99": [6.98, 2.36, 10.28], "O100": [3.71, 7.99, 10.61], "O101": [1.62, 10.07, 10.91], "O102": [6.21, 0.95, 7.76], "O103": [2.65, 10.26, 5.2], "O104": [9.19, 0.72, 3.74], "O105": [2.79, 2.45, 1.48], "O106": [7.01, 10.05, 4.48], "O107": [9.82, 9.03, 5.05], "O108": [10.35, 6.18, 9.54], "O109": [1.44, 7.9, 9.27], "Sr110": [6.05, 3.78, 9.64]}}, "gap_in_hse06_ev": 5.67, "gap_in_r2scan_ev": 4.57, "levels": [{"charges": "0/−1", "above_valence_edge_in_hse06_ev": 1.01, "below_conduction_edge_in_hse06_ev": 4.66, "above_valence_edge_in_r2scan_ev": 0.58, "notes_on_hse06": ["Here the spin changes on the atoms beside the Sr, and hardly on the Sr itself."]}], "vertical_levels": [{"from_charge": "0", "to_charge": "−1", "above_valence_edge_in_hse06_ev": 2.99, "below_conduction_edge_in_hse06_ev": 2.69}], "states_in_hse06": [{"charge": "0", "unpaired_electrons": 1, "carriers": "on or beside the defect", "lowest_of_the_charges_tried_at_fermi_levels": "below 1.01 eV", "formation_energy_in_r2scan_ev": 3.57, "bonds_of_the_added_Sr": "O at 2.30, O at 2.38, O at 2.39, O at 2.60, O at 2.65, O at 2.68, O at 3.00 Å", "atoms_with_most_spin": [{"atom": "O87", "spin": 0.6, "from_the_added_atom_angstrom": 2.7, "bonds": "Al at 1.80, Al at 1.86, Sr at 2.68 Å"}, {"atom": "O78", "spin": 0.37, "from_the_added_atom_angstrom": 4.5, "bonds": "Al at 1.81, Al at 1.96, Al at 2.10 Å"}], "other_minima": [{"uncorrected_energy_over_this_in_hse06_ev": -0.32, "unpaired_electrons": 1, "carriers": "some trapped elsewhere in the film"}, {"uncorrected_energy_over_this_in_hse06_ev": -0.16, "unpaired_electrons": 1, "carriers": "some trapped elsewhere in the film"}, {"uncorrected_energy_over_this_in_hse06_ev": -0.09, "unpaired_electrons": 1, "carriers": "some trapped elsewhere in the film"}], "unpaired_electrons_tried_in_either_method": [1], "starts": {"HSE06": 4, "r²SCAN": 10}, "largest_force_ev_per_angstrom": 0.035, "relaxed_positions_of_atoms_that_moved_over_0.15_angstrom": {"Al4": [8.74, 9.18, 6.79], "Al9": [8.67, 9.9, 4.15], "Al13": [7.38, 10.91, 9.15], "Al17": [3.62, 7.55, 8.96], "Al22": [9.79, 7.96, 9.32], "Al25": [6.92, 1.85, 1.3], "O45": [7.35, 9.33, 8.04], "O49": [7.57, 4.99, 10.15], "O55": [8.89, 0.71, 8.99], "O62": [6.85, 3.27, 7.76], "O68": [7.61, 7.82, 6.16], "O78": [5.52, 2.59, 2.18], "O87": [4.66, 3.99, 0.64], "O89": [4.24, 3.12, 8.73], "O99": [7.04, 1.87, 10.08], "O109": [1.73, 7.86, 9.25], "Sr110": [5.67, 5.03, 8.85]}}, {"charge": "−1", "unpaired_electrons": 0, "lowest_of_the_charges_tried_at_fermi_levels": "above 1.01 eV", "formation_energy_in_r2scan_ev": 4.14, "correction_included_in_hse06_ev": -0.01, "bonds_of_the_added_Sr": "O at 2.30, O at 2.39, O at 2.42, O at 2.44, O at 2.62, O at 2.67 Å", "unpaired_electrons_tried_in_either_method": [0], "starts": {"HSE06": 1, "r²SCAN": 7}, "largest_force_ev_per_angstrom": 0.032, "relaxed_positions_of_atoms_that_moved_over_0.15_angstrom": {"Al4": [8.73, 9.18, 6.79], "Al13": [7.37, 10.92, 9.17], "Al17": [3.62, 7.54, 8.96], "Al22": [9.8, 7.96, 9.32], "O45": [7.34, 9.34, 8.03], "O49": [7.59, 5.01, 10.15], "O62": [6.86, 3.29, 7.8], "O68": [7.61, 7.81, 6.17], "O87": [4.6, 4.14, 0.53], "O89": [4.2, 3.12, 8.68], "O99": [7.02, 1.88, 10.16], "O109": [1.72, 7.87, 9.25], "Sr110": [5.62, 5.01, 8.97]}}]}